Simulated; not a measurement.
{"series": "Ti(CH3)Cl3* + SiI3* → Ti(CH3)Cl2* + SiClI3*, on the clean faces of conductors", "what_changes": "the face", "about": "These values are gathered from the members' own records, and the series may have further members that aren't given here. A pair of members is compared in the methods that have both. The methods disagree on it if two put it in opposite orders, each by more than any stated margin, and it's otherwise too close to tell if one is within that margin. Signs are counted likewise. A percentage is null where the mean size is within the margin. Agreement between methods doesn't show that they're right.", "quantities": [{"quantity": "the reaction's energy, in eV"}, {"quantity": "the barrier, as the rise from the reactants to the highest of them, the top and the products, in eV", "methods_and_checks": ["Plane-wave PAW DFT. rev-vdW-DF2 made the structures and vibrations, from starts that learned potentials proposed, and r²SCAN+rVV10, optB88-vdW and RPBE are single points on those structures. optB88-vdW is close kin to rev-vdW-DF2, so their agreement shows little, and RPBE has no dispersion, so it binds large fragments too weakly. A star marks what is adsorbed. Each fragment is alone in its cell on a clean face, where a film that grows is crowded and rough. Energies are electronic, with no zero-point energy unless they say so. Against 15 barriers of small molecules on Ru, Rh, Ir and NiAl, derived from measurements (three are those of functionals that match molecular beams, one of them RPBE), the mean absolute error was 0.41 eV (46% of the mean size) in rev-vdW-DF2, 0.50 (55%) in r²SCAN+rVV10, 0.35 (39%) in optB88-vdW and 0.16 (18%) in RPBE. On average rev-vdW-DF2 put the 7 from the gas 0.56 eV (77%) too low, the 5 splittings on the surface 0.29 eV (31%) too low and the 3 recombinations 0.28 eV (22%) too high. In rev-vdW-DF2, 29 differences between them of over 0.2 eV (0.87 on average) were 58% off, and 86% had the right sign. So rev-vdW-DF2 missed our pass mark (0.2 eV and 25%, with differences under 50% off and 85% right in sign). RPBE met it. Trends between faces are barely tested. No measured case had a halogen, a precursor or a large ligand, or was on Mo or a silicide. In all 26 whole reactions that were checked against tabulated enthalpies (of metal halides, carbonyls and RuO₄), all four methods put the way from the gaseous precursor to the film too far uphill, by a mean 1.6 to 1.9 eV a molecule (47% to 57% of the mean size). Their spread doesn't show this error, and how it's shared among the steps is unknown."], "members": [{"member": "C49-TiSi₂(021)", "note": "The reactants are still whole on both sides of this saddle, so it only changes how they're bound. Ti(CH3)Cl3* is taken as it lands from the gas, with no full bond from its Ti to the slab. A form with one may be much lower, and may be the one in which it lands on another face. SiClI3* is taken as it lands from the gas, with no full bond from its Si to the slab. A form with one may be much lower, and may be the one in which it lands on another face. SiI3* moves an atom of the slab by 1.19 Å, so it doesn't simply lie on the face as that was cut. Ti(CH3)Cl2* moves an atom of the slab by 1.48 Å, so it doesn't simply lie on the face as that was cut.", "rev-vdW-DF2": 0.69, "r²SCAN+rVV10": 0.63, "optB88-vdW": 0.49, "RPBE": 0.61}, {"member": "C54-TiSi₂(111)", "note": "Further bonds part past its top. SiClI3* is taken as it lands from the gas, with no full bond from its Si to the slab. A form with one may be much lower, and may be the one in which it lands on another face. ", "rev-vdW-DF2": 1.27, "r²SCAN+rVV10": 1.26, "optB88-vdW": 1.26, "RPBE": 1.4}, {"member": "C54-TiSi₂(131)", "note": "On the lowest proposed path DFT found no saddle, and its start relaxed straight to the products. ", "r²SCAN+rVV10": 2.05, "optB88-vdW": 1.8, "RPBE": 1.96}, {"member": "Ti₅Si₃(0001)", "note": "On the lowest proposed path DFT couldn't converge this step's saddle, so the barrier is only an estimate, which may be too high or too low. SiClI3* is taken as it lands from the gas, with no full bond from its Si to the slab. A form with one may be much lower, and may be the one in which it lands on another face. Ti(CH3)Cl3* has no spin in r²SCAN+rVV10, which would make the slab a stronger magnet. Its energy includes rev-vdW-DF2's change with spin less the clean slab's, of -0.03 eV. Ti(CH3)Cl3* had the program's warning on its electronic state: unconfirmed state. SiI3* has no spin in r²SCAN+rVV10, which would make the slab a stronger magnet. Its energy includes rev-vdW-DF2's change with spin less the clean slab's, of -0.01 eV. SiI3* had the program's warning on its electronic state: unconfirmed state. Ti(CH3)Cl2* has no spin in r²SCAN+rVV10, which would make the slab a stronger magnet. Its energy includes rev-vdW-DF2's change with spin less the clean slab's, of -0.03 eV. Ti(CH3)Cl2* had the program's warning on its electronic state: unconfirmed state. SiClI3* has no spin in r²SCAN+rVV10, which would make the slab a stronger magnet. Its energy includes rev-vdW-DF2's change with spin less the clean slab's, of 0.00 eV. SiClI3* had the program's warning on its electronic state: unconfirmed state. SiClI3* has a pose 1.11 eV lower in rev-vdW-DF2 that counts as broken, though its Si–I distance is only 3.16 Å, so its energy depends on where a bond is taken to end. The top has no spin in r²SCAN+rVV10, which would make the slab a stronger magnet. Its energy includes rev-vdW-DF2's change with spin less the clean slab's, of -0.02 eV. The top had the program's warning on its electronic state: unconfirmed state.", "rev-vdW-DF2": 1.73, "r²SCAN+rVV10": 1.89, "optB88-vdW": 1.63, "RPBE": 2.01}]}]}